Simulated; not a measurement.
{"formula": "Sr2CrPd3As4", "space_group": "P-4m2", "property": "Bader charges", "method": {"name": "r²SCAN, with Bader's analysis of the density", "program": "our DFT code", "known_error": "In our tests on over 100 crystals, our DFT code's and VASP's mean charges of an element differed by 0.01 e in the median, and by about 0.3 e at most, in perchlorates, where our DFT code's match a calculation with all the electrons."}, "notes": ["Sites are numbered by element in the order of the structure's list, and are given only where an element's atoms differ by 0.05 e or more.", "A Bader charge is not an oxidation state: in a salt it's usually smaller, and in an alloy it also counts how the atoms share the space.", "Our own script averages the atoms' charges, and gives any maximum of the density on a bond between two like atoms of a non-metal or metalloid to those atoms.", "Electrons between the atoms, as in an electride, count as an atom's unless the density has a maximum there.", "The remaining notes are on the crystal's structure and ground state.", "r²SCAN puts the magnetic metals Cr, Fe and Co too low in energy beside many of their compounds, so one that has been made can seem unstable, most of all where that element is among its competing phases.", "r²SCAN can give a metal moments that are too large, or that the real one lacks, and can choose the wrong order."], "values": {"mean_charges_e": {"Sr": 1.43, "Cr": 0.78, "Pd": -0.45, "As": -0.57}, "charges_of_unlike_sites_e": {"As1": -0.25, "As2": -0.24, "As3": -0.9}, "mean_basin_volumes_Å3": {"Sr": 18.4, "Cr": 14.4, "Pd": 20.4, "As": 22.3}}, "structure": {"cell": {"a": 4.402, "c": 10.388}, "sites": [["Sr", "2g", 0, 0.5, 0.2566], ["Cr", "1a", 0, 0, 0], ["Pd", "1b", 0.5, 0.5, 0], ["Pd", "2g", 0, 0.5, 0.6202], ["As", "1c", 0.5, 0.5, 0.5], ["As", "1d", 0, 0, 0.5], ["As", "2g", 0, 0.5, 0.8668]], "relaxed_in": "r²SCAN", "starting_structure": "a calculated one from the Alexandria database"}, "ground_state": {"method": "r²SCAN", "program": "our DFT code", "energy_above_hull_meV_per_atom": 47, "magnetic_order": "antiferromagnetic"}, "run_times": {"this_property": ["Our DFT code, r²SCAN single point with Bader charges (20 atoms, 256 k-points, spin-polarised): 80 s on 16 vCPUs (AMD EPYC)."]}}